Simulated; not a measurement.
{"material": "amorphous Zr₅₀Hf₃₀La₂₀ oxide", "nominal_atomic_percent": {"Hf": 10.34, "La": 6.9, "O": 65.52, "Zr": 17.24}, "how_its_cells_were_made": "The learned potential PET-MAD-S 1.6 cooled 6 melts of about 98 atoms (starting temperature 4200 to 4500 K) at 94 to 280 K/ps, with its pressure corrected to DFT's, to 45% of their starting temperature, and then to 300 K in a few ps. VASP, in r²SCAN+rVV10 without spin, then relaxed each glass's atoms and volume at 0 K. Springs kept the hot anions from pairing. So fast a quench leaves more disorder than a real glass has, and the composition may really crystallise or unmix.", "cell": "Number 2 of 5. One cell's values scatter about the glass's.", "atoms_in_the_cell": {"Hf": 10, "La": 8, "O": 66, "Zr": 17}, "structure": {"method": "A learned potential's quench, last relaxed in r²SCAN+rVV10 by our DFT code.", "cubic_cell_side_angstrom": 10.918, "positions_angstrom": {"Hf": [[1.97, 1.88, 10.74], [9.77, 8.26, 7.75], [4.01, 2.55, 4.73], [7.66, 7.07, 9.51], [1.38, 2.61, 7.74], [4.24, 6.41, 4.69], [2.09, 6.51, 7.36], [1.26, 4.32, 4.72], [7.19, 2.05, 3.69], [2.27, 7.03, 1.18]], "La": [[5.31, 8.37, 7.29], [5.0, 0.81, 1.39], [5.94, 7.57, 1.62], [10.8, 10.14, 10.43], [4.22, 4.95, 9.61], [10.71, 1.1, 4.84], [6.46, 4.56, 6.74], [2.06, 10.17, 2.47]], "O": [[2.67, 1.1, 8.44], [4.25, 9.38, 1.74], [7.68, 7.78, 7.43], [0.04, 6.95, 6.66], [2.19, 8.31, 6.44], [9.53, 6.39, 8.81], [1.76, 6.18, 9.28], [3.93, 10.75, 6.4], [5.65, 1.5, 5.38], [2.7, 3.69, 3.43], [0.55, 0.9, 6.96], [7.44, 3.68, 4.82], [10.75, 3.78, 8.72], [6.73, 9.9, 0.77], [2.19, 2.56, 5.74], [8.41, 1.27, 5.29], [4.09, 6.22, 2.7], [9.87, 9.15, 1.55], [2.83, 0.13, 0.23], [6.14, 6.72, 5.32], [3.74, 2.7, 0.59], [0.9, 3.33, 0.8], [4.88, 2.98, 7.96], [0.64, 0.86, 1.39], [8.66, 0.56, 8.33], [5.68, 4.8, 0.83], [4.27, 8.48, 4.62], [6.46, 5.6, 9.06], [8.48, 3.68, 7.72], [9.14, 1.01, 2.92], [5.17, 0.23, 9.95], [8.49, 3.59, 2.44], [8.83, 0.41, 0.12], [8.82, 8.98, 9.49], [2.23, 3.49, 9.41], [4.07, 6.26, 7.37], [9.38, 3.59, 0.02], [5.24, 2.86, 3.05], [2.63, 5.12, 0.65], [0.23, 6.36, 0.88], [4.02, 7.29, 0.03], [0.01, 5.7, 3.86], [0.0, 3.06, 3.4], [6.12, 8.5, 9.66], [2.25, 6.17, 5.11], [7.62, 8.6, 3.01], [0.46, 9.33, 8.27], [6.48, 0.11, 3.29], [7.04, 1.89, 1.53], [1.15, 9.98, 4.84], [3.36, 9.33, 8.55], [8.67, 5.84, 5.84], [0.27, 1.51, 9.6], [6.67, 9.45, 5.5], [1.66, 7.87, 2.91], [9.29, 9.41, 6.16], [1.34, 4.66, 6.91], [10.37, 3.64, 5.69], [9.9, 8.05, 4.07], [8.09, 6.88, 0.58], [7.21, 2.49, 9.89], [6.31, 10.65, 7.84], [8.21, 6.21, 3.28], [1.85, 8.74, 0.27], [4.54, 4.44, 5.22], [3.63, 0.7, 3.61]], "Zr": [[7.95, 7.72, 4.94], [9.99, 5.02, 7.22], [1.96, 10.22, 7.09], [4.98, 10.36, 4.59], [4.0, 4.18, 1.95], [0.85, 7.85, 4.77], [9.59, 7.23, 2.11], [7.89, 10.81, 6.53], [3.81, 9.29, 10.45], [9.12, 4.59, 4.14], [7.26, 10.46, 9.79], [0.66, 4.83, 10.4], [8.22, 10.35, 2.01], [4.69, 1.05, 8.07], [9.11, 2.39, 9.15], [10.19, 2.4, 1.65], [7.35, 3.61, 0.61]]}}, "density": {"method": "The volume that VASP's r²SCAN+rVV10 gave after the learned potential's quench.", "known_error": "It was 4% from the measured density (root mean square) in 45 oxide glasses and dense films.", "g_per_cm3": 7.02}, "thermal_conductivity": {"method": "Calculated by the harmonic theory of Allen and Feldman, in r²SCAN+rVV10 without spin, by our plane-wave PAW DFT code. That relaxed the cell's atoms again at its volume, to 0.003 eV/Å, and found its force constants by perturbation theory, at 500 eV and Γ. They were interpolated to 4×4×4 wavevectors, with the long-ranged forces of the Born charges. A mode's diffusivity sums its couplings to the others by the heat flux, and we gave that sum's delta function a Gaussian's standard deviation of 1 meV, which is four spacings of the lower half of the modes. The modes have Bose–Einstein statistics, and the structure is frozen at every temperature. Anharmonicity, the long free paths of sound waves, any electrons' heat and a film's interfaces are left out.", "known_error": "It usually reads low, and it failed its check on films. For about 55 bulk oxide glasses at room temperature, it gave a median 0.8 of the measured value, and 0.65 to 1.1 for eight in ten. About a quarter of those were measured as diffusivities, which we multiplied by our own heat capacities. For 19 oxide and nitride films the median was 0.8 too, but that range was 0.5 to 1.6, and it predicted the changes between one laboratory's films no better than assuming none. In–Zn and In–Ga–Zn oxides read 0.45 to 0.75, and no oxide of Hf or Zr could be checked. Other temperatures are nearly unchecked, and the cold values can be much lower still, as Si₃N₄'s was at 100 K.", "cautions": ["Some of these results are doubtful; see the notes after them."], "at_300_k_w_per_m_k": 0.927, "along_x_y_and_z_at_300_k_w_per_m_k": [0.891, 0.883, 1.01], "by_temperature_w_per_m_k": {"100 K": 0.466, "150 K": 0.646, "200 K": 0.775, "250 K": 0.865, "300 K": 0.927, "400 K": 1.0, "500 K": 1.05, "600 K": 1.07}, "notes_on_the_results": {"cautions": ["In this cell, some interpolated modes away from Γ are imaginary, and are left out."]}}, "dielectric_response": {"method": "Perturbation theory in r²SCAN+rVV10 by our DFT code, on a shifted 2×2×2 mesh, with the ions' part from the harmonic modes at Γ. One soft mode can dominate that part in a cell.", "known_error": "These weren't themselves checked against measurements. In 356 oxide cells both constants were a median 2% above those of a method in VASP, whose static constant erred by about 25% against measured oxides. That one was 1.6 to 1.8 times too high for five of nine films with much La or Zr, and only 0.4 to 0.6 of the four highest measured constants, those of Nb₂O₅, SrTa₂O₆, LaLuO₃ and a bismuth borate.", "electronic_dielectric_constant": 4.66, "static_dielectric_constant": 30.7, "mean_born_charges_e": {"Hf": 5.03, "La": 4.27, "O": -2.6, "Zr": 5.15}}, "notes_on_the_results": {"remarks": ["1 of the 6 melts showed Bragg peaks at first, and ended amorphous only when cooled again, faster.", "One melt gave no relaxation. The relaxation stalled."]}, "run_times": ["r²SCAN+rVV10 relaxation, perturbation theory with a field and Allen–Feldman sums in our DFT code (101 atoms): 657 s on 16 vCPUs (AMD EPYC)."]}